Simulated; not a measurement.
{"formula": "MgNb2B6", "space_group": "P6/mmm", "property": "phonon-limited electrical resistivity", "method": {"name": "Harmonic phonons and their coupling to the electrons by linear response in r²SCAN, without spin–orbit coupling, and then the Boltzmann equation, whose result our own script scales to the converged plasma energy", "program": "dft", "known_error": "In our tests it gave 0.35 to 1.6 times the measured resistivities of 37 compounds, and typically 0.85 times."}, "notes": ["The mesh of phonons stands for a supercell 13 Å wide. The electrons' smearing of 0.4 eV, with which the phonons were calculated, can hide a weak charge-density wave. For the sums over the Fermi surface, the phonons and their coupling were interpolated onto a much denser mesh.", "The resistivity that is given without an axis is the inverse of the conductivity's mean over directions, the mean free path is a mean too, and the plasma energy a root mean square.", "In our tests on 20 superconductors, λ in r²SCAN was typically 1.5 times the value inferred from experiment."], "caution": "Some of these results are doubtful; see the notes after them.", "structure": {"cell": {"a": 5.328, "c": 3.361}, "sites": [["Mg", "1a", 0, 0, 0], ["Nb", "2c", "1/3", "2/3", 0], ["B", "6k", 0.3321, 0, 0.5]], "relaxed_in": "r²SCAN", "starting_structure": "a calculated one from the Alexandria database"}, "values": {"resistivity_300K_microohm_cm": 13, "resistivity_by_axis_300K_microohm_cm": {"a": 10, "c": 25}, "resistivity_rise_300K_percent_per_K": 0.47, "resistivity_77K_microohm_cm": 0.89, "resistivity_of_8nm_wire_along_best_of_three_axes_300K_microohm_cm": 23, "current_weighted_mean_free_path_300K_nm": 14, "drude_lifetime_300K_fs": 19, "electronic_thermal_conductivity_by_wiedemann_franz_300K_W_per_m_K": 57, "plasma_energy_eV": 4.5, "plasma_energy_by_axis_eV": {"a": 4.9, "c": 3.5}, "root_mean_square_fermi_speed_1e6_m_per_s": 0.64, "states_of_both_spins_at_fermi_level_per_eV_per_atom": 0.17, "electron_phonon_coupling_lambda": 0.31, "transport_electron_phonon_coupling": 0.31, "phonon_energy_below_which_half_of_the_transport_coupling_lies_meV": 29, "phonon_energy_below_which_half_of_the_resistivity_at_77K_lies_meV": 24}, "ground_state": {"method": "r²SCAN", "program": "dft", "energy_above_hull_meV_per_atom": 0, "magnetic_order": "none"}, "notes_on_the_results": {"notes": ["In μΩ cm, the resistivity is 1207 times the transport coupling, λ_tr, over the square of the plasma energy in eV, times 0.77 for how fully 300 K excites the phonons, and times 0.89 for the rest: the current favours the states that scatter least, and the bands change within kT of the Fermi level. The rise with temperature and the value at 77 K are by Ziman's formula, which at 77 K lay 10 to 80% above the full Boltzmann equation in our tests.", "The wire is a square one along a, the best of three directions at right angles, whose walls scatter every electron diffusely. Wires in other directions may differ: in our two tests on cubic metals, they gave up to 7% more in NiAl, and about twice as much in ReO₃.", "The mean free path isn't scaled to the converged plasma energy, and its convergence with the mesh for the Fermi surface wasn't checked. With an eighth of the points on the mesh for the Fermi surface, the resistivity comes out within 1%, and the wire's differs by under 1%. The full mesh's density of states is within 3% of the converged one. The phonons' own mesh wasn't refined. At q = (0.5, 0, 0) and q = (0.5, 0, 0.5) in the reciprocal axes of the cell that is given, where a distortion would double the primitive cell, the phonons are merely interpolated, so an instability there could be missed."]}, "run_times": {"this_property": ["r²SCAN single point, 2 runs (9 atoms): 7 s (175 k-points) and 14 s (1,500 k-points) on 4 vCPUs (Intel Xeon).", "r²SCAN relaxation (9 atoms, 539 k-points, 4 steps): 12 s on 4 vCPUs (Intel Xeon).", "r²SCAN DFPT electron–phonon coupling with its ground state, Boltzmann resistivity and Eliashberg equations (9 atoms, 288 k-points, 36-point q-mesh, 7,776-point fine k- and q-mesh): 5.0 min on 60 vCPUs (Intel Xeon).", "Together these used 5.1 vCPU-hours."]}}